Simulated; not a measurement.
{"formula": "ZrFe6Sn6", "space_group": "P6/mmm", "property": "orbital make-up of the electronic states", "method": {"name": "r²SCAN, with Löwdin's projections of the states", "program": "our DFT code", "known_error": "In our tests on 61 crystals, our DFT code and VASP agreed within 0.05 eV on a centre and 1 point on a share nine times in ten, but another choice of orbitals often changes a share by 10 to 60% of itself, and typically moves a centre by 0.1 eV, or by 0.3 for an early metal's d and 0.7 for a metal's p."}, "notes": ["Our DFT code projects the states on free atoms' orbitals, made orthogonal by Löwdin's method, and our own script averages over energy, so counts and shares are approximate.", "A shell's centre is the mean energy of the middle 80% of its filled states, over all its element's atoms, and its marks are the means around their 10% and 90% points. Its count includes its share of the bonds, so a formally empty shell has one too.", "Energies are from the Fermi level, and states are counted down to −12 eV, or −17 for Zr 4d, Sn 5s and Sn 5p. A shell may have gaps between its marks, so its centre is a mean and needn't be a level. Weight in a distant band can pull a mark far out, and the centre too.", "Densities of states are of both spins, and are converged to about 5%, except beside narrow peaks and in dips. Those at the Fermi level are averaged over about 0.1 eV, so beside a steep edge they take in its tail.", "The rest of the states lies in shells that aren't named, such as most elements' outer s, or in no orbital, as between the atoms. Most metals' empty p shells aren't projected on, so their neighbours' counts and shares take in part of that weight.", "These states are calculated without spin–orbit coupling, which would split Sn 5p.", "The remaining notes are on the crystal's structure and ground state.", "r²SCAN puts the magnetic metals Cr, Fe and Co too low in energy beside many of their compounds, so one that has been made can seem unstable, most of all where that element is among its competing phases. r²SCAN puts grey tin, the reference for Sn, about 0.1 eV per atom too far below white tin, the metal (against the real difference in Mehl et al., arXiv:2010.07168). So a metal's formation energy can be about 0.1 eV too high for each Sn atom, as our fit to measured intermetallics also finds, with a wide scatter. That changes its energy above the hull only where elemental Sn is a competing phase.", "r²SCAN can give a metal moments that are too large, or that the real one lacks, and can choose the wrong order."], "caution": "Some of these results are doubtful; see the notes after them.", "structure": {"cell": {"a": 5.361, "c": 8.937}, "sites": [["Zr", "1a", 0, 0, 0], ["Fe", "6i", 0.5, 0, 0.2478], ["Sn", "2c", "1/3", "2/3", 0], ["Sn", "2d", "1/3", "2/3", 0.5], ["Sn", "2e", 0, 0, 0.328]], "relaxed_in": "r²SCAN", "starting_structure": "a calculated one from the Materials Project"}, "values": {"filled_shells": {"Zr 4d": {"electrons_per_atom": 3.4, "centre_eV": -1.97, "lower_mark_eV": -6.4, "upper_mark_eV": -0.2}, "Fe 3d": {"electrons_per_atom": 6.8, "centre_eV": -2.79, "lower_mark_eV": -4.5, "upper_mark_eV": -0.9}, "Sn 5s": {"electrons_per_atom": 1.4, "centre_eV": -7.97, "lower_mark_eV": -10.7, "upper_mark_eV": -3.2}, "Sn 5p": {"electrons_per_atom": 2.9, "centre_eV": -3.75, "lower_mark_eV": -7.9, "upper_mark_eV": -1.1}}, "states_at_the_fermi_level_per_eV_per_atom": 0.23, "mean_states_per_eV_per_atom_in_ranges_from_the_fermi_level": {"−1.5 to 0 eV": 0.75, "−0.3 to 0 eV": 0.56, "0 to 0.3 eV": 0.13, "0 to 1.5 eV": 0.77}, "shares_at_the_fermi_level_percent": {"Fe 3d": 48, "Zr 4d": 27, "Sn 5p": 16, "Sn 5s": 4, "the rest": 5}, "states_at_the_fermi_level_per_eV_per_atom_of_its_element": {"Zr 4d": 0.8, "Fe 3d": 0.24, "Sn 5s": 0.019, "Sn 5p": 0.08}}, "ground_state": {"method": "r²SCAN", "program": "our DFT code", "energy_above_hull_meV_per_atom": 59, "magnetic_order": "antiferromagnetic"}, "notes_on_the_results": {"notes": ["Averaged over about 0.1 eV, the curve that gives the ranges' means has 0.412 at its own Fermi level, so the figures at the Fermi level depend much on how the states are smeared and sampled.", "Within 1.5 eV of the Fermi level the density of states, per eV and atom and averaged over about 0.1 eV, is highest (1.55) at +1.35 eV. Within 1.5 eV of the Fermi level it is lowest (0.14) at +0.15 eV."]}, "run_times": {"this_property": ["Our DFT code, r²SCAN single point with density of states (13 atoms, 256 k-points, 1,568-point k-mesh for the density of states, spin-polarised): 2.5 min on 16 vCPUs (Intel Xeon)."]}}